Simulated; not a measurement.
{"formula": "Ca2Ni2Sn", "space_group": "C2/c", "property": "Bader charges", "method": {"name": "r²SCAN, with Bader's analysis of the density", "program": "our DFT code", "known_error": "In our tests on over 100 crystals, our DFT code's and VASP's mean charges of an element differed by 0.01 e in the median, and by about 0.3 e at most, in perchlorates, where our DFT code's match a calculation with all the electrons."}, "notes": ["A Bader charge is not an oxidation state: in a salt it's usually smaller, and in an alloy it also counts how the atoms share the space.", "Our own script averages the atoms' charges, and gives any maximum of the density on a bond between two like atoms of a non-metal or metalloid to those atoms.", "Electrons between the atoms, as in an electride, count as an atom's unless the density has a maximum there.", "The values leave out spin–orbit coupling."], "structure": {"cell": {"a": 9.527, "b": 5.638, "c": 7.882, "beta": 102.62}, "sites": [["Ca", "8f", 0.1487, 0.137, 0.1479], ["Ni", "8f", 0.1397, 0.3564, 0.5001], ["Sn", "4e", 0, 0.6264, 0.25]], "relaxed_in": "r²SCAN", "starting_structure": "a calculated one from the Alexandria database"}, "values": {"mean_charges_e": {"Ca": 1.32, "Ni": -0.91, "Sn": -0.81}, "mean_basin_volumes_Å3": {"Ca": 14.4, "Ni": 21.8, "Sn": 30.9}}, "ground_state": {"method": "r²SCAN", "program": "our DFT code", "energy_above_hull_meV_per_atom": 93, "magnetic_order": "none"}, "run_times": {"this_property": ["Our DFT code, r²SCAN single point with Bader charges (10 atoms, 480 k-points): 26 s on 16 vCPUs (AMD EPYC)."]}}